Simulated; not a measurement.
{"formula": "Ti4FeRh3", "space_group": "P4/mmm", "property": "relaxed structure and formation energy", "method": {"name": "r²SCAN", "program": "dft", "known_error": "On magnetic metals in our tests, it missed measured formation enthalpies by 0.08 eV per atom and volumes by 2% on average."}, "notes": ["A learned potential took the relaxation's first steps, and DFT finished it. No distortion of lower symmetry was looked for, except any that an order of spins or orbitals brings, so the crystal may be unstable against one.", "The hull is built from a list of measured and predicted phases of these elements, in the same method. Most of those were relaxed by a learned potential and then loosely by DFT, which in a few left the potential's cell as it was.", "In our tests the cohesive energies of 22 transition metals missed by 0.4 eV per atom on average, and a compound carries its elements' errors in proportion.", "The states at the Fermi level are averaged over about 0.1 eV.", "A label such as Ti1 counts that element's sites, in the structure's order.", "The formation energy is relative to ω-Ti (lower in r²SCAN than its usual form), ferromagnetic bcc Fe and fcc Rh.", "Our list of phases has no other structure of this formula, so none was compared.", "r²SCAN puts the magnetic metals Cr, Fe and Co too low in energy beside many of their compounds, so one that has been made can seem unstable, most of all where that element is among its competing phases. In our tests, the formation energies of CoSb, Co₂P, Zr₂Co, HfCo₂, FeGe, FeSi and Cr₃Si lay about 0.1 to 0.2 eV per atom above measured ones, but those of Pt's alloys with Cr or Fe (CrPt₃, FePt, FePt₃ and Fe₃Pt) lay about as far below.", "r²SCAN can give a metal moments that are too large, or that the real one lacks, and can choose the wrong order."], "values": {"formation_energy_eV_per_atom": -0.667, "energy_above_hull_meV_per_atom": 19, "cohesive_energy_eV_per_atom": 5.63, "band_gap_eV": 0.0, "states_at_fermi_level_per_eV_per_atom": 0.76, "unenhanced_sommerfeld_coefficient_mJ_per_K2_per_mol_of_atoms": 1.78, "density_g_per_cm3": 8.04, "volume_Å3_per_atom": 14.36, "magnetic_order": "ferrimagnetic", "kind_of_order_is_decided_in_this_method": true, "net_moment_μB_per_formula_unit": 0.12, "dimensions_of_bonding": 3, "is_polar": false, "nearest_neighbours_Å": {"Ti–Fe": 2.57, "Ti–Rh": 2.68}, "neighbours": {"Ti1": "4 Fe at 2.57 Å, 4 Rh at 2.68 Å and 6 Ti (1 at 2.94, 4 at 2.98 and 1 at 3.33 Å)", "Ti2": "8 Rh at 2.69 Å and 6 Ti (4 at 2.98, 1 at 3.33 and 1 at 3.36 Å)", "Fe": "8 Ti at 2.57 Å and 4 Fe at 2.98 Å", "Rh1": "8 Ti at 2.69 Å and 4 Rh at 2.98 Å", "Rh2": "8 Ti (4 at 2.68 and 4 at 2.69 Å) and 4 Rh at 2.98 Å"}, "shortest_distances_of_other_pairs_Å": {"Fe–Rh": 3.13}, "lowest_mixture_of_other_formulas": [{"formula": "TiRh", "space_group": "Cmcm", "share_of_atoms": 0.5, "formation_energy_eV_per_atom": -0.814, "structure_is_by_analogy": true}, {"formula": "Ti2FeRh", "space_group": "P4/mmm", "share_of_atoms": 0.5, "formation_energy_eV_per_atom": -0.559, "structure_is_from": "Alexandria"}], "energy_above_that_mixture_meV_per_atom": 19}, "structure": {"cell": {"a": 2.977, "c": 12.961}, "sites": [["Ti", "2g", 0, 0, 0.1134], ["Ti", "2g", 0, 0, 0.3703], ["Fe", "1c", 0.5, 0.5, 0], ["Rh", "1d", 0.5, 0.5, 0.5], ["Rh", "2h", 0.5, 0.5, 0.2415]], "relaxed_in": "r²SCAN", "before_relaxation": {"source": "a calculated one from the Alexandria database", "space_group": "P4/mmm", "cell": {"a": 2.97, "c": 13.131}, "sites": [["Ti", "2g", 0, 0, 0.1116], ["Ti", "2g", 0, 0, 0.369], ["Fe", "1c", 0.5, 0.5, 0], ["Rh", "1d", 0.5, 0.5, 0.5], ["Rh", "2h", 0.5, 0.5, 0.2384]]}}, "notes_on_the_results": {"notes": ["The relaxed crystal is itself among the listed phases, one from Alexandria."]}, "run_times": {"relaxation_and_ground_state": ["The learned potential PET-OMat, first guess at the structure, which DFT may not use (8 atoms): 9 s on 4 vCPUs (AMD EPYC).", "r²SCAN single point, 16 runs: from 11 s (8 atoms, 507 k-points, light settings) to 2.2 min (8 atoms, 864 k-points, spin-polarised) on 4 vCPUs, summing to 20 min.", "r²SCAN single point, 7 runs (spin-polarised): from 22 s (16 atoms, 196 k-points, light settings) to 90 s (32 atoms, 128 k-points, light settings) on 16 vCPUs, summing to 5.7 min.", "r²SCAN relaxation, 2 runs (spin-polarised): 73 s (8 atoms, 324 k-points, 6 steps) and 79 s (16 atoms, 162 k-points, 5 steps) on 16 vCPUs.", "r²SCAN single point with band energies (8 atoms, 784 k-points, bands at 207 k-points, spin-polarised): 58 s on 16 vCPUs (AMD EPYC).", "Together these used 3.8 vCPU-hours."]}}